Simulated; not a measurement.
{"formula": "CoNi14Cu", "space_group": "Amm2", "property": "magnetic ground state among collinear orders", "method": {"name": "r²SCAN", "program": "dft", "known_error": "On metals of V to Ni other than oxides and halides in our tests, it told rightly whether a magnet has a net moment or is an antiferromagnet in 82 of 96, made strong magnets' net moments 14% too large on average, and gave moments to 13 of 22 that have no magnetic order. Its competing phases and elements may have used any of our builds. Put on one zero, their energies agreed within 0.13 meV per atom in nine of ten, but about one magnetic run in fifty ended in another state."}, "notes": ["The moments are spins alone, and a site's is that within a sphere whose radius is about 0.4 of its atom's shortest bond.", "A label such as Ni1 counts that element's sites, in the structure's order.", "Moments that are too large can reverse the polarisation's sign, as they do in iron.", "r²SCAN puts the magnetic metals Cr, Fe and Co too low in energy beside many of their compounds, so one that has been made can seem unstable, most of all where that element is among its competing phases.", "In our tests r²SCAN made most magnetic metals' net moments too large, a few by over half. A weak moment can be several times too large, and even a large one may not be real."], "caution": "Some of these results are doubtful; see the notes after them.", "structure": {"cell": {"a": 8.073, "b": 4.941, "c": 8.514}, "sites": [["Co", "2a", 0, 0, 0], ["Ni", "2b", 0.5, 0, 0.1639], ["Ni", "2b", 0.5, 0, 0.6634], ["Ni", "4c", 0.2488, 0, 0.8324], ["Ni", "4c", 0.251, 0, 0.3311], ["Ni", "4d", 0, 0.2489, 0.7491], ["Ni", "4e", 0.5, 0.2495, 0.9134], ["Ni", "8f", 0.2501, 0.2495, 0.0817], ["Cu", "2a", 0, 0, 0.4987]], "relaxed_in": "r²SCAN", "starting_structure": "a calculated one from the Alexandria database"}, "values": {"magnetic_order": "ferromagnetic", "kind_of_order_is_decided_in_this_method": true, "net_moment_μB_per_formula_unit": 11.74, "magnetisation_T": 0.81, "site_moments_μB": {"Co": 2.04, "Ni1": 0.8, "Ni2": 0.74, "Ni3": 0.79, "Ni4": 0.77, "Ni5": 0.73, "Ni6": 0.79, "Ni7": 0.77}, "spin_polarisation_at_fermi_level_percent": -75, "list_of_orders": [{"order": "parallel spins", "energy_meV_per_magnetic_atom": 0}, {"order": "spins opposed in none of the Ni3–Ni5 pairs at 2.46 Å, none of the Ni3–Ni7 pairs at 2.46 Å, all of the Co–Ni5 pairs at 2.46 Å and none of the Ni1–Ni4 pairs at 2.46 Å", "energy_meV_per_magnetic_atom": 45}, {"order": "spins opposed in 1/3 of the Ni3–Ni5 pairs at 2.46 Å, 1/4 of the Ni3–Ni7 pairs at 2.46 Å, 1/6 of the Co–Ni5 pairs at 2.46 Å and none of the Ni1–Ni4 pairs at 2.46 Å (0.2 to 0.8 μB on only 96% of the Ni)", "energy_meV_per_magnetic_atom": 58}]}, "ground_state": {"method": "r²SCAN", "program": "dft", "energy_above_hull_meV_per_atom": 37}, "notes_on_the_results": {"notes": ["By their coarse meshes of k-points, the list's energies can be several meV off.", "The polarisation is averaged over about 0.1 eV, and is negative since it favours the minority spin.", "This is the lowest state found from 53 collinear starts. The list's distances and energies, per Co or Ni atom, are from rougher runs with fewer k-points, on the structure relaxed from parallel spins. With the two compared states relaxed and with the full k-points, the best other state lies 48 meV per Co or Ni atom higher. The list leaves out further states, from +59 up."]}}